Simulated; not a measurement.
{"formula": "BaCo2F6", "space_group": "P-31m", "property": "electronic permittivity and Born charges", "method": {"name": "HSE06 perturbation theory, with the ions held, on the structure from r²SCAN+U (U = 2.3 eV on Co), in its magnetic order", "program": "dft", "known_error": "In our tests of HSE06 on 15 magnetic insulators, beside four in which it gave no value or didn't finish, the electronic permittivity was typically 6% from the measured one, and no crystal's mean error was much over 10%, except in two compounds of Eu, whose values were 20 and 51% too high."}, "notes": ["The indices and the reflectance, at normal incidence, hold well below the gap and above the vibrations, and the polarisability is by Clausius and Mossotti's relation. A single permittivity is a mean over directions, and the single index and the reflectance follow from the mean electronic permittivity. The principal indices are listed lowest first, and the birefringence is their spread.", "Tensors have x along a and y in the plane of a and b, and a Born tensor is that of the atom at its site's listed position, with a row for each direction of the field.", "The structure's stability wasn't tested in HSE06.", "The remaining notes are on the crystal's structure and ground state.", "In our tests on five chlorides and bromides, the gap in r²SCAN with a U was up to 1.5 eV too narrow. We have tested no fluoride, whose gap may be several eV too narrow.", "r²SCAN+U can choose the wrong magnetic order, or give one to a crystal that really has none."], "caution": "The crystal's structure or ground state is in some doubt; see the notes after the results.", "structure": {"cell": {"a": 5.423, "c": 5.557}, "sites": [["Ba", "1a", 0, 0, 0], ["Co", "2d", "1/3", "2/3", 0.5], ["F", "6k", 0.368, 0, 0.3002]], "relaxed_in": "r²SCAN+U (U = 2.3 eV on Co)", "starting_structure": "a calculated one from the Alexandria database"}, "values": {"electronic_permittivity": 2.17, "refractive_index": 1.47, "principal_refractive_indices": [1.463, 1.479, 1.479], "birefringence": 0.016, "reflectance_below_the_gap": 0.037, "electronic_polarisability_Å3_per_formula_unit": 9.49, "electronic_permittivity_tensor": [[2.19, 0, 0], [0, 2.19, 0], [0, 0, 2.14]], "born_charges_e": [{"site": "Ba", "mean": 2.64, "tensor": [[2.46, 0, 0], [0, 2.46, 0], [0, 0, 3.0]]}, {"site": "Co", "mean": 2.13, "tensor": [[2.25, 0, 0], [0, 2.25, 0], [0, 0, 1.87]]}, {"site": "F", "mean": -1.15, "tensor": [[-1.05, 0, -0.4], [0, -1.28, 0], [-0.42, 0, -1.12]]}]}, "ground_state": {"method": "r²SCAN+U", "program": "dft", "energy_above_hull_meV_per_atom": 34, "magnetic_order": "ferromagnetic", "kind_of_order_is_decided_in_this_method": false}, "notes_on_the_results": {"notes": ["The remaining notes are on the crystal's structure and ground state.", "The magnetic order is undecided, since the lowest states are too close to rank with confidence."]}, "run_times": {"this_property": ["HSE06 single point (9 atoms, 3×3×3 k-mesh, spin-polarised): 32 s on 16 vCPUs (AMD EPYC).", "HSE06 DFPT permittivity and Born charges with their ground state (9 atoms, 3×3×3 k-mesh, further k-points of its own for the field's response, spin-polarised): 86 s on 16 vCPUs (AMD EPYC).", "Together these used 31 vCPU-minutes."]}}